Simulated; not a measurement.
{"material": "amorphous Hf₀.₉Si₀.₁O₂ on InP", "family": "amorphous insulators on silicon, germanium and other cubic channels", "design": {"channel": "InP", "host": "Hf", "guest": "Si", "share": 0.1, "nitrogen": 0}, "what": "one periodic stack of amorphous Hf₀.₉Si₀.₁O₂ and InP(001), with two interfaces", "formula": "Hf42In48O106P40Si5", "method": "A stack is periodic, with two abrupt interfaces on InP(001), and has no native oxide, interlayer, hydrogen or fixed charge. Both of the channel's faces end in In. The insulator has just enough extra anions to take the electrons of the faces' cut bonds. The insulator was melted and quenched between the faces by the learned potential PET-MAD, with every mass set to 25 u, under restraints that keep the channel whole, its back bonds free of anions, the anions apart and the film unpolarised. Then r²SCAN relaxed it for up to about eight steps at one k-point, with the channel's inner planes held, and lined up the two sides by the potentials at their atoms. The insulator's edges are medians over 6 cells of the glass alone, which PET-MAD quenched and r²SCAN relaxed. They are from PBE0 with 1/ε∞ of exact exchange, in one snapshot of PET-MAD's zero-point and 300 K vibrations. The channel's edges are HSE06's at r²SCAN's lattice, with the valence edge raised as spin–orbit coupling raises r²SCAN's. The code is our DFT code, but for the channel's lattice and spin–orbit shift and the glass's ε∞, which are VASP's.", "check_against_measurements": {"summary": "This method failed its check, against internal photoemission from one group on 12 channels and photoemission from seven groups on silicon. Between channels, a change in the insulator's conduction edge over the channel's valence edge was 0.68 eV off (root mean square), where 0.5 was allowed and predicting no change gives 0.70. A change of insulator was 0.69 eV off for electrons, against 0.64, and 0.87 for holes, against 0.92. Without silica, both were about twice as far off as predicting no change. Against internal photoemission, the conduction edges of insulators other than silica lay 0.5 eV too low on silicon, on average, and 0.5 eV too high on germanium. Barriers for holes were 0.7 eV too high on average, and Al₂O₃'s and HfO₂'s on silicon 0.9 to 2.3 eV too high. Nine of the alloy channels weren't compared, SiGe among them. The channel's gap, which the barrier for electrons subtracts, is unchecked, as are the density, the permittivity and the bonds.", "properties": {}}, "caveats": ["The potential feels no long-range field, and it sets where the ions near the interface end up, and so the interface's dipole. Melting eight pairs again in r²SCAN moved their mean barriers by up to 0.7 eV, and the standard errors leave that out.", "A stack has a gap if r²SCAN gives it over 0.3 eV at its one k-point. The others are averaged in, and the mean is unsound if they are the majority.", "By our own rule, a cell is partly crystallised if its cations' strongest Bragg peak is over half a perfect crystal's. Glassy ones have 0.15 to 0.4 of it, and some lie between.", "The hybrid's gaps of these glasses can miss those of real films by about 2 eV either way. Silica's is 9.9 eV against a measured 8.9 (Afanas'ev and Stesmans, 2000)."], "this_stack": {"electron_barrier_ev": 2.626, "hole_barrier_ev": 2.524, "r2scan_gap_at_one_k_point_ev": 1.731}, "mean_of_all_stacks": {"electron_barrier_ev": 2.869, "hole_barrier_ev": 2.281, "percent_with_a_gap": 100.0}, "partly_crystallised": false, "strongest_bragg_peak_of_the_cations": 0.218, "mean_atom_of_the_channel_faces": {"bonds_to_insulator_anions": 2.375, "bonds_to_insulator_cations": 0.125, "bonds_along_the_face": 0.0, "share_with_under_four_bonds": 0.0}, "largest_force_left_ev_angstrom": 0.227, "quench_ps": 13.8, "structure_from_learned_potential": {"lattice_angstrom": [[11.81, 0.0, 0.0], [0.0, 11.81, 0.0], [0.0, 0.0, 31.574]], "sites_fractional": [["In", 0.0234, 0.0407, 0.4649], ["In", 0.2523, 0.2586, 0.4608], ["In", 0.9704, 0.5084, 0.4822], ["In", 0.2386, 0.7595, 0.4721], ["In", 0.4945, 0.9889, 0.4644], ["In", 0.7647, 0.2644, 0.4595], ["In", 0.5192, 0.5284, 0.4685], ["In", 0.7573, 0.7637, 0.4739], ["P", 0.1189, 0.3947, 0.4238], ["P", 0.3806, 0.1287, 0.4204], ["P", 0.1269, 0.8862, 0.4218], ["P", 0.3717, 0.6317, 0.4251], ["P", 0.6258, 0.3889, 0.4207], ["P", 0.885, 0.1332, 0.4163], ["P", 0.6338, 0.8767, 0.4222], ["P", 0.8831, 0.6377, 0.4257], ["In", 0.0121, 0.263, 0.3734], ["In", 0.2535, 0.0028, 0.3736], ["In", 0.0058, 0.756, 0.3752], ["In", 0.252, 0.504, 0.3757], ["In", 0.5064, 0.2567, 0.3743], ["In", 0.7543, 0.0037, 0.3742], ["In", 0.501, 0.7497, 0.3757], ["In", 0.7574, 0.5109, 0.3755], ["P", 0.125, 0.125, 0.3273], ["P", 0.375, 0.375, 0.3273], ["P", 0.125, 0.625, 0.3273], ["P", 0.375, 0.875, 0.3273], ["P", 0.625, 0.125, 0.3273], ["P", 0.875, 0.375, 0.3273], ["P", 0.625, 0.625, 0.3273], ["P", 0.875, 0.875, 0.3273], ["In", 0.0, 0.0, 0.2805], ["In", 0.25, 0.25, 0.2805], ["In", 0.0, 0.5, 0.2805], ["In", 0.25, 0.75, 0.2805], ["In", 0.5, 0.0, 0.2805], ["In", 0.75, 0.25, 0.2805], ["In", 0.5, 0.5, 0.2805], ["In", 0.75, 0.75, 0.2805], ["P", 0.125, 0.375, 0.2338], ["P", 0.375, 0.125, 0.2338], ["P", 0.125, 0.875, 0.2338], ["P", 0.375, 0.625, 0.2338], ["P", 0.625, 0.375, 0.2338], ["P", 0.875, 0.125, 0.2338], ["P", 0.625, 0.875, 0.2338], ["P", 0.875, 0.625, 0.2338], ["In", 0.0, 0.25, 0.187], ["In", 0.25, 0.0, 0.187], ["In", 0.0, 0.75, 0.187], ["In", 0.25, 0.5, 0.187], ["In", 0.5, 0.25, 0.187], ["In", 0.75, 0.0, 0.187], ["In", 0.5, 0.75, 0.187], ["In", 0.75, 0.5, 0.187], ["P", 0.125, 0.125, 0.1403], ["P", 0.375, 0.375, 0.1403], ["P", 0.125, 0.625, 0.1403], ["P", 0.375, 0.875, 0.1403], ["P", 0.625, 0.125, 0.1403], ["P", 0.875, 0.375, 0.1403], ["P", 0.625, 0.625, 0.1403], ["P", 0.875, 0.875, 0.1403], ["In", 0.9976, 0.0003, 0.0943], ["In", 0.2573, 0.2448, 0.0935], ["In", 0.0082, 0.4923, 0.092], ["In", 0.2655, 0.7339, 0.0942], ["In", 0.4974, 0.001, 0.095], ["In", 0.7521, 0.2536, 0.0927], ["In", 0.508, 0.4911, 0.0896], ["In", 0.7638, 0.7387, 0.0945], ["P", 0.1401, 0.369, 0.0436], ["P", 0.3727, 0.1166, 0.0466], ["P", 0.1397, 0.8738, 0.056], ["P", 0.3774, 0.6068, 0.0383], ["P", 0.6468, 0.3788, 0.0395], ["P", 0.8739, 0.1246, 0.0454], ["P", 0.632, 0.8706, 0.0562], ["P", 0.8955, 0.6266, 0.0454], ["In", 0.027, 0.223, 0.0019], ["In", 0.2643, 0.9555, 0.9985], ["In", 0.0576, 0.7388, 0.0046], ["In", 0.2416, 0.489, 0.9841], ["In", 0.5151, 0.2318, 0.0044], ["In", 0.7209, 0.0097, 0.0062], ["In", 0.5286, 0.7374, 0.0074], ["In", 0.7965, 0.5033, 0.9896], ["O", 0.2657, 0.8551, 0.731], ["O", 0.1287, 0.6355, 0.5011], ["Hf", 0.691, 0.9464, 0.8716], ["O", 0.6507, 0.144, 0.4799], ["Hf", 0.2057, 0.1717, 0.8141], ["O", 0.0947, 0.5882, 0.9712], ["O", 0.0519, 0.4315, 0.7025], ["Hf", 0.8147, 0.5344, 0.7695], ["O", 0.7997, 0.0402, 0.724], ["O", 0.2663, 0.8028, 0.8312], ["O", 0.4328, 0.8757, 0.9852], ["Hf", 0.4115, 0.8929, 0.8361], ["O", 0.3602, 0.2418, 0.7962], ["O", 0.0911, 0.6383, 0.5858], ["O", 0.0695, 0.2073, 0.7743], ["O", 0.9822, 0.8596, 0.5893], ["O", 0.933, 0.6898, 0.6587], ["Hf", 0.7188, 0.2661, 0.8305], ["O", 0.0215, 0.3154, 0.6421], ["O", 0.1845, 0.6815, 0.6695], ["Hf", 0.6635, 0.0215, 0.7593], ["O", 0.311, 0.2245, 0.8835], ["Si", 0.0662, 0.9377, 0.5581], ["O", 0.9449, 0.1306, 0.9215], ["O", 0.5273, 0.023, 0.8738], ["Hf", 0.0153, 0.6208, 0.9155], ["O", 0.8712, 0.284, 0.8648], ["O", 0.4191, 0.9324, 0.6048], ["O", 0.9054, 0.183, 0.6823], ["Hf", 0.4712, 0.1446, 0.8285], ["O", 0.1234, 0.9621, 0.8993], ["O", 0.6224, 0.1157, 0.618], ["Hf", 0.6748, 0.7683, 0.7992], ["O", 0.8638, 0.0424, 0.6245], ["O", 0.1022, 0.0555, 0.9751], ["O", 0.5532, 0.2764, 0.8607], ["O", 0.3307, 0.0582, 0.9458], ["O", 0.6931, 0.4485, 0.5835], ["O", 0.5256, 0.2392, 0.5565], ["O", 0.6866, 0.8753, 0.6286], ["O", 0.3746, 0.4464, 0.8464], ["Hf", 0.4807, 0.0369, 0.6475], ["O", 0.0328, 0.9951, 0.7301], ["Hf", 0.9289, 0.1454, 0.7447], ["Hf", 0.6865, 0.6034, 0.5513], ["O", 0.1891, 0.8777, 0.553], ["O", 0.5099, 0.0074, 0.5292], ["Hf", 0.2128, 0.8123, 0.8978], ["Hf", 0.9205, 0.8208, 0.8321], ["O", 0.7301, 0.2846, 0.6578], ["Hf", 0.1231, 0.2756, 0.5453], ["O", 0.2684, 0.4759, 0.6578], ["O", 0.7628, 0.7656, 0.5418], ["O", 0.9716, 0.511, 0.7875], ["Hf", 0.1927, 0.1232, 0.9161], ["O", 0.1942, 0.0237, 0.7788], ["O", 0.4791, 0.9979, 0.7856], ["O", 0.5212, 0.5131, 0.5333], ["Hf", 0.4329, 0.9004, 0.7315], ["Hf", 0.005, 0.147, 0.6249], ["O", 0.4702, 0.3298, 0.955], ["Si", 0.2955, 0.6052, 0.6717], ["O", 0.1125, 0.1764, 0.4928], ["O", 0.2374, 0.566, 0.7995], ["O", 0.6401, 0.8843, 0.9289], ["O", 0.8769, 0.3544, 0.4984], ["O", 0.2059, 0.294, 0.602], ["O", 0.8319, 0.9194, 0.9687], ["Hf", 0.4274, 0.5483, 0.5847], ["O", 0.7424, 0.2507, 0.5641], ["O", 0.904, 0.3627, 0.9648], ["O", 0.4055, 0.1787, 0.6326], ["O", 0.9866, 0.9823, 0.8114], ["O", 0.586, 0.6393, 0.6919], ["O", 0.2269, 0.3539, 0.7347], ["Hf", 0.7796, 0.7639, 0.9381], ["O", 0.1733, 0.3611, 0.8183], ["O", 0.6162, 0.855, 0.7501], ["Hf", 0.0605, 0.3838, 0.764], ["O", 0.4739, 0.454, 0.7557], ["O", 0.9687, 0.2532, 0.5728], ["Hf", 0.1906, 0.0, 0.6948], ["Hf", 0.347, 0.9554, 0.5502], ["Hf", 0.1749, 0.3401, 0.6688], ["Hf", 0.9149, 0.1064, 0.8552], ["Hf", 0.9806, 0.9676, 0.9397], ["O", 0.8193, 0.5296, 0.7019], ["O", 0.3765, 0.8621, 0.8988], ["O", 0.8879, 0.9467, 0.8818], ["Hf", 0.3655, 0.2514, 0.5774], ["O", 0.4247, 0.758, 0.7766], ["O", 0.3007, 0.1122, 0.5515], ["O", 0.5701, 0.8259, 0.8436], ["O", 0.9907, 0.9433, 0.5159], ["O", 0.6739, 0.6767, 0.9752], ["O", 0.8368, 0.1576, 0.7982], ["O", 0.3993, 0.6446, 0.6405], ["Hf", 0.331, 0.4097, 0.7808], ["O", 0.6459, 0.6121, 0.779], ["O", 0.1956, 0.8148, 0.9608], ["O", 0.4638, 0.397, 0.6086], ["O", 0.3246, 0.0476, 0.8414], ["O", 0.7554, 0.9272, 0.8091], ["O", 0.2866, 0.4482, 0.9215], ["O", 0.5968, 0.0586, 0.7006], ["O", 0.6162, 0.1636, 0.7927], ["Hf", 0.0708, 0.7496, 0.6319], ["Hf", 0.5033, 0.612, 0.7422], ["O", 0.6569, 0.626, 0.4884], ["Hf", 0.5817, 0.7423, 0.6419], ["O", 0.8795, 0.4768, 0.628], ["O", 0.7417, 0.1088, 0.869], ["O", 0.0845, 0.0621, 0.5798], ["Hf", 0.2446, 0.7259, 0.774], ["O", 0.7745, 0.7746, 0.8723], ["O", 0.4913, 0.8564, 0.6771], ["Hf", 0.617, 0.3085, 0.6053], ["Si", 0.8377, 0.5924, 0.6528], ["O", 0.7427, 0.4111, 0.8018], ["O", 0.134, 0.9042, 0.6519], ["O", 0.7335, 0.6477, 0.6271], ["O", 0.1938, 0.6421, 0.8931], ["Hf", 0.894, 0.3642, 0.6792], ["O", 0.3631, 0.8735, 0.4925], ["O", 0.2804, 0.5566, 0.5569], ["O", 0.5489, 0.6769, 0.584], ["O", 0.0233, 0.7425, 0.8689], ["O", 0.2828, 0.3217, 0.5222], ["O", 0.901, 0.3229, 0.7434], ["O", 0.8396, 0.7062, 0.7937], ["O", 0.0911, 0.1658, 0.8618], ["O", 0.7632, 0.0014, 0.5455], ["Hf", 0.7459, 0.108, 0.6637], ["Hf", 0.6424, 0.1138, 0.54], ["O", 0.3607, 0.0308, 0.6978], ["O", 0.8517, 0.5961, 0.9329], ["O", 0.0778, 0.4476, 0.5384], ["Hf", 0.8063, 0.8891, 0.5847], ["Hf", 0.8521, 0.3854, 0.5625], ["O", 0.0504, 0.4634, 0.8899], ["Hf", 0.4168, 0.3447, 0.8979], ["Si", 0.1473, 0.572, 0.5469], ["Hf", 0.4833, 0.9732, 0.9379], ["O", 0.3317, 0.6189, 0.7226], ["O", 0.1215, 0.2628, 0.9432], ["O", 0.9664, 0.7799, 0.9468], ["O", 0.1416, 0.1525, 0.6716], ["Hf", 0.2145, 0.4947, 0.8626], ["O", 0.082, 0.8104, 0.7817], ["O", 0.5838, 0.0841, 0.9734], ["Hf", 0.9779, 0.3167, 0.9124], ["Si", 0.0813, 0.9476, 0.7754], ["O", 0.8498, 0.5446, 0.5375]]}, "structure_after_r2scan": {"lattice_angstrom": [[11.81, 0.0, 0.0], [0.0, 11.81, 0.0], [0.0, 0.0, 31.574]], "sites_fractional": [["In", 0.0126, 0.0358, 0.4637], ["In", 0.2358, 0.2518, 0.4616], ["In", 0.9447, 0.5039, 0.4812], ["In", 0.2225, 0.7499, 0.4681], ["In", 0.4748, 0.9779, 0.4643], ["In", 0.751, 0.2544, 0.4609], ["In", 0.5049, 0.5232, 0.4674], ["In", 0.7413, 0.7606, 0.4756], ["P", 0.1087, 0.393, 0.4239], ["P", 0.3703, 0.1265, 0.4212], ["P", 0.1189, 0.8854, 0.4195], ["P", 0.3614, 0.6277, 0.4229], ["P", 0.6184, 0.3852, 0.4211], ["P", 0.8745, 0.1304, 0.4158], ["P", 0.6235, 0.8749, 0.4224], ["P", 0.8691, 0.6386, 0.4255], ["In", 0.0071, 0.2583, 0.374], ["In", 0.2497, 0.9999, 0.373], ["In", 0.9998, 0.751, 0.3751], ["In", 0.2446, 0.4967, 0.3752], ["In", 0.5011, 0.2514, 0.3749], ["In", 0.7476, 0.9984, 0.3742], ["In", 0.497, 0.7459, 0.3757], ["In", 0.7515, 0.5063, 0.3758], ["P", 0.125, 0.125, 0.3273], ["P", 0.375, 0.375, 0.3273], ["P", 0.125, 0.625, 0.3273], ["P", 0.375, 0.875, 0.3273], ["P", 0.625, 0.125, 0.3273], ["P", 0.875, 0.375, 0.3273], ["P", 0.625, 0.625, 0.3273], ["P", 0.875, 0.875, 0.3273], ["In", 0.0, 0.0, 0.2805], ["In", 0.25, 0.25, 0.2805], ["In", 0.0, 0.5, 0.2805], ["In", 0.25, 0.75, 0.2805], ["In", 0.5, 0.0, 0.2805], ["In", 0.75, 0.25, 0.2805], ["In", 0.5, 0.5, 0.2805], ["In", 0.75, 0.75, 0.2805], ["P", 0.125, 0.375, 0.2338], ["P", 0.375, 0.125, 0.2338], ["P", 0.125, 0.875, 0.2338], ["P", 0.375, 0.625, 0.2338], ["P", 0.625, 0.375, 0.2338], ["P", 0.875, 0.125, 0.2338], ["P", 0.625, 0.875, 0.2338], ["P", 0.875, 0.625, 0.2338], ["In", 0.0, 0.25, 0.187], ["In", 0.25, 0.0, 0.187], ["In", 0.0, 0.75, 0.187], ["In", 0.25, 0.5, 0.187], ["In", 0.5, 0.25, 0.187], ["In", 0.75, 0.0, 0.187], ["In", 0.5, 0.75, 0.187], ["In", 0.75, 0.5, 0.187], ["P", 0.125, 0.125, 0.1403], ["P", 0.375, 0.375, 0.1403], ["P", 0.125, 0.625, 0.1403], ["P", 0.375, 0.875, 0.1403], ["P", 0.625, 0.125, 0.1403], ["P", 0.875, 0.375, 0.1403], ["P", 0.625, 0.625, 0.1403], ["P", 0.875, 0.875, 0.1403], ["In", 0.9925, 0.0039, 0.0944], ["In", 0.2542, 0.2473, 0.0934], ["In", 0.0055, 0.4941, 0.0915], ["In", 0.261, 0.7372, 0.0943], ["In", 0.4962, 0.0023, 0.0948], ["In", 0.7508, 0.2532, 0.0923], ["In", 0.5046, 0.4939, 0.0895], ["In", 0.7617, 0.7403, 0.0941], ["P", 0.131, 0.3639, 0.0423], ["P", 0.3691, 0.1182, 0.0467], ["P", 0.1294, 0.8729, 0.0566], ["P", 0.3657, 0.6044, 0.0391], ["P", 0.6441, 0.3801, 0.0393], ["P", 0.8667, 0.1212, 0.0435], ["P", 0.626, 0.8681, 0.0553], ["P", 0.8915, 0.6275, 0.0439], ["In", 0.0227, 0.2155, 0.999], ["In", 0.2526, 0.9602, 0.0009], ["In", 0.0561, 0.7377, 0.0025], ["In", 0.2292, 0.4864, 0.984], ["In", 0.5091, 0.2369, 0.0042], ["In", 0.714, 0.0042, 0.0039], ["In", 0.5102, 0.7393, 0.0085], ["In", 0.801, 0.489, 0.9912], ["O", 0.2308, 0.8531, 0.7317], ["O", 0.1064, 0.6378, 0.498], ["Hf", 0.6622, 0.9476, 0.8698], ["O", 0.6342, 0.1357, 0.4799], ["Hf", 0.1739, 0.1757, 0.8108], ["O", 0.0833, 0.5824, 0.9705], ["O", 0.0221, 0.4304, 0.701], ["Hf", 0.7824, 0.5394, 0.7674], ["O", 0.7674, 0.0438, 0.7247], ["O", 0.2446, 0.8047, 0.8324], ["O", 0.4234, 0.8839, 0.9876], ["Hf", 0.3808, 0.9032, 0.8387], ["O", 0.3312, 0.2401, 0.7949], ["O", 0.0653, 0.6399, 0.5827], ["O", 0.0414, 0.2087, 0.7714], ["O", 0.9543, 0.8568, 0.5871], ["O", 0.8994, 0.6916, 0.6551], ["Hf", 0.697, 0.2701, 0.8306], ["O", 0.9912, 0.3146, 0.6408], ["O", 0.1506, 0.6745, 0.6672], ["Hf", 0.631, 0.0265, 0.7602], ["O", 0.3175, 0.231, 0.8854], ["Si", 0.0454, 0.931, 0.5576], ["O", 0.9233, 0.1249, 0.9204], ["O", 0.5, 0.0291, 0.8744], ["Hf", 0.9942, 0.6132, 0.915], ["O", 0.8502, 0.282, 0.8646], ["O", 0.4133, 0.9062, 0.6049], ["O", 0.8781, 0.1814, 0.6814], ["Hf", 0.4413, 0.1578, 0.8335], ["O", 0.1105, 0.9559, 0.8989], ["O", 0.5969, 0.1106, 0.6173], ["Hf", 0.6386, 0.7691, 0.7984], ["O", 0.8374, 0.0372, 0.6254], ["O", 0.0856, 0.0473, 0.9741], ["O", 0.5373, 0.2871, 0.8617], ["O", 0.3177, 0.0618, 0.9474], ["O", 0.663, 0.4446, 0.5835], ["O", 0.4967, 0.2257, 0.5557], ["O", 0.6516, 0.8762, 0.6296], ["O", 0.3507, 0.4451, 0.8437], ["Hf", 0.4586, 0.0239, 0.6476], ["O", 0.0053, 0.9929, 0.7307], ["Hf", 0.8997, 0.1449, 0.744], ["Hf", 0.6583, 0.6011, 0.5519], ["O", 0.1693, 0.8706, 0.5587], ["O", 0.4944, 0.9904, 0.5288], ["Hf", 0.1997, 0.8092, 0.9035], ["Hf", 0.8885, 0.8135, 0.8302], ["O", 0.7035, 0.2815, 0.6553], ["Hf", 0.0905, 0.2808, 0.5433], ["O", 0.2364, 0.4696, 0.6546], ["O", 0.7386, 0.7622, 0.5433], ["O", 0.9403, 0.5157, 0.7834], ["Hf", 0.1925, 0.1164, 0.9103], ["O", 0.1668, 0.0221, 0.7803], ["O", 0.439, 0.0045, 0.7879], ["O", 0.4977, 0.5049, 0.5319], ["Hf", 0.3994, 0.9012, 0.7335], ["Hf", 0.9792, 0.1439, 0.6237], ["O", 0.4552, 0.3403, 0.9571], ["Si", 0.2624, 0.5992, 0.6693], ["O", 0.0909, 0.1765, 0.4917], ["O", 0.2114, 0.5649, 0.7981], ["O", 0.6232, 0.8924, 0.9285], ["O", 0.8637, 0.3468, 0.4987], ["O", 0.1725, 0.2787, 0.5999], ["O", 0.8225, 0.899, 0.9683], ["Hf", 0.3993, 0.5388, 0.5828], ["O", 0.7126, 0.249, 0.5611], ["O", 0.9013, 0.3555, 0.9633], ["O", 0.3757, 0.1592, 0.631], ["O", 0.9565, 0.9837, 0.811], ["O", 0.5533, 0.6339, 0.6868], ["O", 0.1974, 0.3533, 0.7332], ["Hf", 0.7517, 0.7602, 0.9353], ["O", 0.1458, 0.3622, 0.8166], ["O", 0.5806, 0.8628, 0.7511], ["Hf", 0.0294, 0.3868, 0.7624], ["O", 0.4451, 0.4524, 0.752], ["O", 0.9397, 0.2506, 0.5722], ["Hf", 0.1599, 0.9949, 0.6941], ["Hf", 0.3319, 0.9343, 0.5513], ["Hf", 0.1437, 0.3354, 0.6681], ["Hf", 0.8871, 0.1027, 0.8552], ["Hf", 0.9656, 0.9634, 0.9383], ["O", 0.7874, 0.5311, 0.6996], ["O", 0.3587, 0.8662, 0.9012], ["O", 0.8642, 0.9394, 0.8812], ["Hf", 0.3353, 0.2327, 0.5766], ["O", 0.3948, 0.7523, 0.7735], ["O", 0.2874, 0.0902, 0.5488], ["O", 0.5359, 0.8317, 0.8427], ["O", 0.9855, 0.929, 0.512], ["O", 0.6401, 0.6852, 0.9692], ["O", 0.8101, 0.16, 0.7978], ["O", 0.3645, 0.639, 0.6374], ["Hf", 0.3045, 0.4089, 0.7788], ["O", 0.6116, 0.6152, 0.7754], ["O", 0.2048, 0.8066, 0.9653], ["O", 0.4315, 0.3849, 0.6061], ["O", 0.2846, 0.0582, 0.8484], ["O", 0.7241, 0.9278, 0.8077], ["O", 0.2729, 0.4596, 0.92], ["O", 0.5662, 0.0588, 0.7005], ["O", 0.586, 0.1659, 0.7957], ["Hf", 0.0413, 0.7471, 0.6298], ["Hf", 0.4711, 0.6106, 0.7377], ["O", 0.6312, 0.6304, 0.4886], ["Hf", 0.5417, 0.7443, 0.639], ["O", 0.8493, 0.4766, 0.6264], ["O", 0.7177, 0.1074, 0.8687], ["O", 0.0546, 0.0578, 0.5779], ["Hf", 0.217, 0.7263, 0.7757], ["O", 0.737, 0.7736, 0.8688], ["O", 0.4592, 0.8492, 0.6803], ["Hf", 0.5865, 0.3026, 0.6034], ["Si", 0.8046, 0.5929, 0.6506], ["O", 0.7168, 0.4154, 0.8016], ["O", 0.102, 0.9014, 0.651], ["O", 0.7025, 0.6489, 0.6232], ["O", 0.1645, 0.6466, 0.8895], ["Hf", 0.8633, 0.3632, 0.6778], ["O", 0.3434, 0.8615, 0.4922], ["O", 0.2568, 0.5576, 0.5527], ["O", 0.5152, 0.6714, 0.5816], ["O", 0.9655, 0.7045, 0.8626], ["O", 0.2576, 0.3115, 0.5233], ["O", 0.8704, 0.3226, 0.7419], ["O", 0.8033, 0.7092, 0.7894], ["O", 0.0685, 0.1696, 0.8611], ["O", 0.7439, 0.9953, 0.5467], ["Hf", 0.7188, 0.1057, 0.6637], ["Hf", 0.6191, 0.1047, 0.5398], ["O", 0.3295, 0.0238, 0.6958], ["O", 0.8321, 0.5979, 0.9361], ["O", 0.055, 0.4519, 0.536], ["Hf", 0.7788, 0.8841, 0.5874], ["Hf", 0.822, 0.3823, 0.5628], ["O", 0.0349, 0.4566, 0.8895], ["Hf", 0.4081, 0.3618, 0.8993], ["Si", 0.1239, 0.5761, 0.5439], ["Hf", 0.4707, 0.9793, 0.9405], ["O", 0.2996, 0.6137, 0.7197], ["O", 0.1147, 0.2518, 0.9393], ["O", 0.985, 0.7812, 0.9408], ["O", 0.1117, 0.1485, 0.6708], ["Hf", 0.1926, 0.4959, 0.8611], ["O", 0.0526, 0.8102, 0.784], ["O", 0.5767, 0.0889, 0.973], ["Hf", 0.9689, 0.3054, 0.9097], ["Si", 0.0528, 0.947, 0.7765], ["O", 0.8183, 0.5367, 0.5349]]}, "definitions": "The barrier for holes is the channel's valence edge less the insulator's, and that for electrons is the insulator's conduction edge less the channel's. By our own rule, the glass's valence edge passes over one filled level for every 20 anions, which in oxides usually puts it 0.2 to 0.7 eV under the highest, and with nitrogen can put it further. Its conduction edge passes over up to as many empty levels that are spread over fewer than ten atoms.", "run_times": ["r²SCAN and HSE06 on the channel's crystal in our DFT code (8 atoms): 28 s on 16 vCPUs (AMD EPYC).", "melt, quench and vibrations of the glass with PET-MAD, 6 runs (99 atoms): 1,576 to 2,757 s each on 4 vCPUs (AMD EPYC).", "r²SCAN relaxation of the glass in our DFT code, 6 runs (99 atoms): 158 to 299 s each on 16 vCPUs (AMD EPYC, Intel Xeon).", "levels of the glass in our DFT code, once with HSE06 and twice with dielectric-dependent PBE0, 6 runs (99 atoms): 419 to 753 s each on 16 vCPUs (AMD EPYC, Intel Xeon).", "melt and quench of the insulator on the channel with PET-MAD, 10 runs (241 atoms): 789 to 1,068 s each on 16 vCPUs (AMD EPYC, Intel Xeon).", "r²SCAN relaxation of the stack in our DFT code, 10 runs (241 atoms): 368 to 852 s each on 16 vCPUs (AMD EPYC, Intel Xeon)."]}